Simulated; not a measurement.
{"material": "amorphous SiO₂/largely crystalline HfO₂ with an oxide layer of 75% Nd and 25% In", "family": "dipole layers between amorphous silica and largely crystalline hafnia", "design": {"dopant": "In", "codopant": "Nd", "share": 75}, "added_cations_1e14_per_cm2": {"In": 1.81, "Nd": 5.44}, "method": "Learned potentials made this structure. NEP89 quenched the two films, and PET-MAD relaxed them, and then, with every mass set to 25 u, melted the middle of the stack at 5000 K, held it at 3200 K for 4.5 ps, cooled it to 1400 K in 9 ps and then to 100 K, and relaxed it. r²SCAN in our DFT code at 500 eV (PAW, Γ point, dipole correction) then relaxed it for up to 12 steps, towards 0.12 eV/Å. Atoms tagged 0 stayed where the potentials put them, and those tagged 2 moved as one body. The undoped stacks' and crystalline oxides' values were calculated beforehand in our DFT code, with the same PAW files. A threshold shift is the vacuum step of a blank, which is the same stack with a layer of HfO₂, less this stack's. The learned potential is poor for open 4f shells, so it melted La in place of Nd, and only the DFT relaxation tells the two apart. There Nd is trivalent, with its 4f electrons held in the core, so their levels are left out of the gap.", "check_against_measurements": "This method missed its check: for six elements, differences between mean shifts were 0.32 V off, where 0.25 was allowed and predicting no change gives 0.44. That supports a large change's direction, and not its size. The other quantities are unchecked. No measured shift was compared for In. No measured shift was compared for Nd.", "limits": "There is no silicon channel, gate metal or fixed charge, and the layer was put at the interface by hand. The potentials have no explicit long-range electrostatics. PET-MAD's energies favour large dipoles more than r²SCAN's do, so it probably exaggerates differences between layers. The slab's free faces can set its gap. The melt's height is fixed by an assumed volume for each oxide, which the added thickness mostly repeats.", "note": "This is one small glass. Its step scatters from glass to glass by 0.6 to 1.2 V, depending on the layer, so only the mean of many is a prediction. A state's shares are as our DFT code divides it among the atoms, and another division would give other shares.", "caution": "Some of these results are doubtful; see the notes after them.", "zero_of_the_shifts": "The blank only adds HfO₂ to HfO₂, which should shift nothing, yet its vacuum step lies 0.26 ± 0.05 V from that of the stack with no layer, for an unknown cause. So the zero of these shifts is unsure by about that much, and those from the blank were mostly more negative than the measured ones.", "threshold_shift_of_all_cells_V": {"mean": -0.506, "standard_error": 0.07, "cells": 128, "mean_from_the_stack_with_no_layer": -0.242}, "r2SCAN": {"vacuum_step_hafnia_less_silica_eV": -1.318, "slab_gap_eV": 3.681, "highest_filled_state_shares": {"O": 0.95, "Si": 0.03, "Hf": 0.0, "Nd": 0.02, "In": 0.0}, "lowest_empty_state_shares": {"O": 0.51, "Si": 0.02, "Hf": 0.33, "Nd": 0.04, "In": 0.11}, "threshold_shift_V": 0.173, "largest_force_left_eV_per_angstrom": 0.089, "dopants": {"In": {"effective_coordination_number": 4.77, "oxygen_bond_angstrom": 2.139, "share_of_its_oxygens_on_Si": 0.56, "share_of_its_oxygens_on_Hf": 0.22}, "Nd": {"effective_coordination_number": 5.13, "oxygen_bond_angstrom": 2.36, "share_of_its_oxygens_on_Si": 0.67, "share_of_its_oxygens_on_Hf": 0.41}}, "Si_O_Si_bridges": 38, "oxygens_on_one_Si": 19, "O_O_bonds": 0}, "structure_from_the_learned_potentials": {"cell_angstrom": [10.5, 10.5, 29.0], "elements": "O O O O O O O O O Si O O Si Si O Si Si Si O O O O O O O Si O O O O O Si O O O O O O O O O O Si Si Si O Si O O O Si O O O Si Si O O Si Si Si O Si O Si Si O O Si O Si Si O Hf O O Hf Hf Hf O O Hf Hf O O O O Hf O O O O Hf Hf Hf Hf Hf O O O O Hf Hf O O O Hf O Hf O O O Hf Hf O O Hf O O Hf O Hf O O O Hf Hf O O O O O O Hf O O O O O O O O O O O O Nd Nd O O Nd O In O O In Nd O O Nd O O Nd O", "tags": "01101110110101000101001000100111001000011100110111111101000100000100111121112212122111121122111111222112222212221121222222121221111122122212111111111111111111111111", "positions_angstrom": [[2.528, 2.356, 7.657], [6.811, 6.844, 14.419], [9.669, 0.153, 10.64], [9.384, 2.866, 5.384], [1.988, 9.998, 12.717], [10.084, 3.789, 12.065], [9.343, 6.344, 12.295], [5.701, 1.542, 8.042], [4.752, 1.993, 10.49], [2.365, 8.46, 9.508], [9.777, 0.232, 5.654], [9.737, 8.11, 10.198], [1.121, 2.605, 8.431], [9.764, 6.127, 14.054], [4.651, 5.591, 5.114], [5.046, 5.304, 8.268], [5.757, 1.38, 6.429], [10.127, 9.615, 9.566], [10.267, 6.33, 7.469], [9.521, 7.318, 15.104], [6.161, 8.542, 7.772], [0.676, 4.146, 8.274], [5.352, 8.028, 12.635], [8.3, 8.687, 6.102], [2.06, 7.514, 8.255], [2.782, 2.344, 6.038], [7.285, 1.953, 13.93], [6.246, 7.569, 5.329], [6.214, 5.723, 7.236], [0.138, 8.354, 12.672], [1.3, 9.7, 9.452], [9.04, 4.839, 11.406], [2.756, 3.814, 5.35], [6.211, 10.37, 5.955], [7.344, 2.216, 9.979], [10.495, 1.789, 7.589], [9.468, 9.701, 8.108], [2.093, 6.323, 5.945], [4.251, 1.66, 5.816], [3.864, 9.075, 9.283], [1.254, 2.191, 9.948], [6.18, 8.867, 10.349], [6.706, 8.83, 6.275], [8.045, 3.649, 5.97], [5.288, 7.188, 14.021], [1.446, 0.57, 15.215], [3.29, 5.213, 5.933], [7.98, 8.627, 12.203], [0.768, 5.562, 14.113], [4.893, 6.678, 9.192], [1.772, 8.367, 12.559], [5.543, 4.04, 9.107], [6.184, 0.019, 12.56], [2.255, 7.919, 11.042], [1.117, 7.121, 6.984], [6.076, 0.843, 14.033], [1.428, 1.684, 5.389], [7.371, 4.934, 5.142], [9.78, 4.975, 8.236], [1.093, 0.577, 13.649], [6.162, 5.963, 5.631], [6.855, 2.518, 5.994], [9.676, 9.382, 6.537], [8.59, 4.231, 7.41], [10.389, 1.69, 5.958], [5.308, 8.259, 9.114], [3.717, 4.89, 7.463], [0.492, 8.458, 6.292], [6.416, 9.015, 11.94], [9.284, 5.182, 9.819], [5.872, 2.451, 9.416], [9.381, 7.979, 11.763], [3.588, 9.042, 23.886], [3.658, 3.977, 18.624], [0.086, 5.722, 20.135], [2.548, 3.715, 15.351], [1.838, 2.641, 23.456], [1.839, 7.89, 23.453], [6.947, 4.122, 18.303], [7.09, 6.601, 23.822], [8.627, 5.686, 17.915], [3.588, 5.226, 22.355], [5.339, 7.889, 23.454], [1.642, 8.087, 18.403], [5.264, 2.782, 18.036], [7.579, 4.409, 11.882], [7.066, 2.65, 19.852], [0.092, 10.477, 22.355], [9.355, 8.287, 19.085], [3.625, 10.306, 16.91], [0.086, 3.792, 23.879], [5.337, 9.357, 22.066], [1.756, 1.666, 19.84], [5.464, 1.438, 19.648], [5.227, 6.798, 19.713], [7.893, 6.537, 16.122], [7.728, 9.366, 18.741], [8.585, 2.92, 17.865], [0.089, 6.602, 23.822], [3.59, 1.352, 23.828], [1.839, 4.106, 22.064], [5.408, 9.344, 16.545], [3.211, 9.197, 18.647], [8.841, 9.36, 22.062], [1.841, 1.379, 21.874], [8.842, 6.631, 21.868], [8.838, 2.639, 23.449], [0.09, 9.044, 23.88], [8.94, 1.665, 19.636], [7.086, 3.79, 23.875], [5.335, 1.378, 21.868], [7.09, 1.35, 23.819], [8.743, 6.61, 19.77], [1.896, 6.592, 19.693], [5.338, 6.628, 21.87], [7.264, 0.184, 20.27], [5.337, 2.64, 23.449], [8.838, 4.109, 22.061], [8.844, 1.381, 21.866], [0.088, 5.225, 22.354], [1.841, 6.628, 21.87], [7.089, 10.474, 22.353], [0.196, 0.393, 20.204], [3.589, 3.793, 23.881], [7.061, 5.322, 20.113], [7.088, 5.226, 22.354], [3.589, 10.475, 22.359], [0.138, 2.874, 19.596], [1.715, 1.92, 12.914], [3.532, 7.871, 20.182], [5.906, 10.475, 18.22], [3.418, 0.185, 20.011], [1.842, 9.354, 22.062], [8.84, 7.892, 23.45], [5.178, 5.338, 18.304], [3.588, 6.601, 23.826], [0.089, 1.351, 23.825], [5.336, 4.107, 22.059], [3.523, 5.348, 20.226], [7.089, 9.042, 23.879], [7.235, 8.3, 16.978], [2.152, 5.334, 18.023], [2.26, 2.425, 17.907], [4.706, 8.019, 17.996], [8.716, 5.032, 14.575], [8.904, 0.381, 18.055], [0.121, 4.006, 17.52], [2.863, 1.069, 10.901], [6.792, 4.792, 16.306], [2.449, 7.573, 13.713], [6.506, 4.268, 14.016], [10.232, 2.868, 15.54], [0.872, 3.5, 13.916], [4.666, 1.524, 14.395], [6.598, 10.358, 15.216], [3.056, 1.686, 15.922], [2.766, 6.138, 15.43], [3.652, 2.678, 20.114], [6.927, 7.843, 19.846], [9.016, 1.049, 15.749], [9.979, 0.588, 13.563], [4.564, 5.736, 13.941], [8.596, 1.762, 11.731], [4.602, 7.999, 15.237]]}, "structure_after_r2SCAN": {"cell_angstrom": [10.5, 10.5, 29.0], "elements": "O O O O O O O O O Si O O Si Si O Si Si Si O O O O O O O Si O O O O O Si O O O O O O O O O O Si Si Si O Si O O O Si O O O Si Si O O Si Si Si O Si O Si Si O O Si O Si Si O Hf O O Hf Hf Hf O O Hf Hf O O O O Hf O O O O Hf Hf Hf Hf Hf O O O O Hf Hf O O O Hf O Hf O O O Hf Hf O O Hf O O Hf O Hf O O O Hf Hf O O O O O O Hf O O O O O O O O O O O O Nd Nd O O Nd O In O O In Nd O O Nd O O Nd O", "tags": "01101110110101000101001000100111001000011100110111111101000100000100111121112212122111121122111111222112222212221121222222121221111122122212111111111111111111111111", "positions_angstrom": [[2.528, 2.356, 7.657], [6.921, 6.592, 14.077], [9.635, 0.032, 10.645], [9.384, 2.866, 5.384], [2.101, 9.951, 12.493], [10.212, 3.754, 11.919], [9.503, 6.284, 12.193], [5.701, 1.542, 8.042], [4.797, 1.977, 10.483], [2.394, 8.439, 9.499], [9.777, 0.232, 5.654], [9.86, 8.033, 10.125], [1.121, 2.605, 8.431], [9.937, 6.005, 13.902], [4.651, 5.591, 5.114], [5.046, 5.304, 8.268], [5.757, 1.38, 6.429], [10.165, 9.569, 9.545], [10.267, 6.33, 7.469], [9.629, 7.194, 14.927], [6.161, 8.542, 7.772], [0.676, 4.146, 8.274], [5.438, 8.078, 12.531], [8.3, 8.687, 6.102], [2.06, 7.514, 8.255], [2.782, 2.344, 6.038], [7.514, 1.929, 13.721], [6.246, 7.569, 5.329], [6.214, 5.723, 7.236], [0.237, 8.326, 12.62], [1.346, 9.702, 9.45], [9.141, 4.818, 11.335], [2.756, 3.814, 5.35], [6.211, 10.37, 5.955], [7.397, 2.225, 9.92], [10.495, 1.789, 7.589], [9.468, 9.701, 8.108], [2.093, 6.323, 5.945], [4.251, 1.66, 5.816], [3.892, 9.087, 9.305], [1.229, 2.151, 9.933], [6.298, 8.819, 10.254], [6.706, 8.83, 6.275], [8.045, 3.649, 5.97], [5.398, 7.025, 13.76], [1.651, 0.459, 14.997], [3.29, 5.213, 5.933], [8.078, 8.497, 12.134], [0.957, 5.498, 13.975], [4.88, 6.677, 9.187], [1.87, 8.315, 12.482], [5.552, 4.043, 9.107], [6.405, 0.028, 12.338], [2.298, 7.797, 10.978], [1.117, 7.121, 6.984], [6.3, 0.822, 13.799], [1.428, 1.684, 5.389], [7.371, 4.934, 5.142], [9.78, 4.975, 8.236], [1.246, 0.537, 13.454], [6.162, 5.963, 5.631], [6.855, 2.518, 5.994], [9.676, 9.382, 6.537], [8.59, 4.231, 7.41], [10.389, 1.69, 5.958], [5.325, 8.246, 9.104], [3.717, 4.89, 7.463], [0.492, 8.458, 6.292], [6.564, 8.987, 11.825], [9.298, 5.223, 9.774], [5.907, 2.45, 9.411], [9.504, 7.93, 11.692], [3.771, 8.797, 23.475], [3.831, 3.778, 18.233], [0.268, 5.483, 19.698], [2.828, 3.637, 15.082], [2.022, 2.396, 23.044], [2.023, 7.646, 23.042], [7.116, 3.904, 17.933], [7.274, 6.356, 23.411], [8.788, 5.439, 17.545], [3.771, 4.982, 21.944], [5.522, 7.645, 23.043], [1.846, 7.832, 17.928], [5.422, 2.583, 17.644], [7.691, 4.347, 11.768], [7.229, 2.425, 19.468], [0.276, 10.232, 21.944], [9.561, 8.046, 18.67], [3.815, 10.157, 16.576], [0.27, 3.547, 23.468], [5.521, 9.112, 21.655], [1.927, 1.454, 19.451], [5.629, 1.229, 19.254], [5.394, 6.623, 19.327], [7.993, 6.332, 15.805], [7.944, 9.139, 18.34], [8.748, 2.688, 17.484], [0.273, 6.358, 23.411], [3.774, 1.107, 23.417], [2.023, 3.861, 21.653], [5.596, 9.219, 16.205], [3.359, 8.996, 18.261], [9.025, 9.116, 21.651], [2.025, 1.134, 21.463], [9.026, 6.387, 21.457], [9.022, 2.394, 23.037], [0.273, 8.799, 23.469], [9.1, 1.433, 19.244], [7.27, 3.545, 23.464], [5.519, 1.133, 21.457], [7.274, 1.106, 23.408], [8.912, 6.394, 19.378], [2.068, 6.391, 19.283], [5.522, 6.384, 21.459], [7.477, -0.05, 19.87], [5.521, 2.395, 23.038], [9.022, 3.864, 21.65], [9.028, 1.136, 21.455], [0.272, 4.981, 21.942], [2.025, 6.383, 21.459], [7.273, 10.229, 21.942], [0.396, 0.153, 19.788], [3.772, 3.548, 23.47], [7.242, 5.094, 19.723], [7.272, 4.981, 21.942], [3.772, 10.23, 21.948], [0.293, 2.65, 19.258], [1.929, 1.856, 12.727], [3.662, 7.671, 19.804], [6.137, 10.33, 17.833], [3.613, -0.024, 19.628], [2.025, 9.11, 21.651], [9.024, 7.648, 23.039], [5.346, 5.168, 17.924], [3.772, 6.356, 23.414], [0.273, 1.106, 23.414], [5.52, 3.862, 21.648], [3.687, 5.141, 19.819], [7.273, 8.797, 23.468], [7.369, 8.114, 16.616], [2.327, 5.153, 17.611], [2.397, 2.284, 17.56], [4.928, 7.908, 17.707], [8.88, 4.891, 14.357], [9.102, 0.162, 17.659], [0.292, 3.871, 17.298], [2.898, 1.002, 10.734], [6.908, 4.553, 15.967], [2.567, 7.587, 13.658], [6.544, 4.149, 13.745], [10.506, 2.825, 15.334], [1.105, 3.45, 13.707], [4.919, 1.552, 14.16], [6.799, 10.284, 14.94], [3.273, 1.592, 15.622], [2.964, 6.002, 15.221], [3.832, 2.478, 19.725], [7.131, 7.622, 19.462], [9.144, 1.094, 15.501], [10.14, 0.629, 13.378], [4.638, 5.606, 13.589], [8.769, 1.811, 11.59], [4.783, 7.724, 15.08]]}, "notes_on_the_results": {"known_limit": "Where our DFT code holds a lanthanide's 4f shell in the core, it uses pslibrary's PAW files with an added f projector. That projector was set by agreement with VASP, so a repeat in VASP isn't wholly independent. "}, "run_times": ["melt and quench of 2 cells with the learned potential PET-MAD, 64 runs (164 atoms): 2,383 to 6,488 s each on 4 vCPUs (AMD EPYC, Intel Xeon).", "r²SCAN relaxation in our DFT code, 128 runs (164 atoms): 178 to 1,226 s each on 16 vCPUs (AMD EPYC, Intel Xeon).", "HSE06 single point in our DFT code, 4 runs (164 atoms): 500 to 1,017 s each on 16 vCPUs (AMD EPYC, Intel Xeon)."]}